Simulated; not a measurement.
{"series": "Core levels after a step on α-cristobalite SiO₂(101) with 4.9 single silanols per nm²: first SiHL₃ binds at O–H and loses L as HL; and in this step H₂O replaces the grafted group's L with OH, releasing HL", "what_changes": "the ligand L", "about": "These values are gathered from the members' own records, and the series may have further members that aren't given here. A pair of members is compared in the methods that have both. The methods disagree on it if two put it in opposite orders, each by more than any stated margin, and it's otherwise too close to tell if one is within that margin. Signs are counted likewise. A percentage is null where the mean size is within the margin. Agreement between methods doesn't show that they're right.", "quantities": [{"quantity": "Si 2p3/2 binding energy from the clean face's vacuum level, in eV", "methods_and_checks": ["Plane-wave PAW DFT in VASP 6.6.1, as the difference of total energies with and without a core hole, corrected on a surface for the hole's periodic images. Each functional takes the same structure, which r²SCAN+rVV10 in our DFT code relaxed, mostly from a learned potential's proposal. Each element's binding energies are tied to one measured line, so the functionals' agreement on their size shows little, and it's their changes between members that test them. The runs have a frozen core, and on our test molecules r²SCAN's 2p shifts of Al, Si, P and S were on average 6 to 7% larger than all-electron PySCF's, by up to 0.6 eV, and some metals' were off by as large a share or more. A small shift whose initial- and final-state parts nearly cancel can be off by a larger one. A member with unlike atoms of an element gives the sort that its note names. Unless the quantity names an element, that atom can be of another element from one member to the next, as the one that binds comes first. Outside metals each face has its own zero, its vacuum level, so a change of binding energy between faces includes that of their potentials, and spectra wouldn't show it as it stands. Members can differ in their site and coverage, and their own records have the known errors."], "members": [{"member": "Cl", "note": "2p3/2 of Si in ClH2OSi, bonded to H, O and Cl, and to O of the surface; its sort is unchecked against measurements", "r²SCAN": 108.49, "HSE06": 108.55, "PBEsol": 108.31}, {"member": "NMe₂", "note": "2p3/2 of Si in C2H8NOSi, bonded to H, O and N, and to O of the surface; its own record has a doubt; its sort is unchecked against measurements", "r²SCAN": 107.57, "HSE06": 107.62, "PBEsol": 107.42}], "agreement": {"margin": 0.1, "all methods": {"on_each_member's_sign": {"agree": 2, "disagree": 0}, "on_each_pair's_order": {"agree": 1, "disagree": 0}}, "HSE06 against r²SCAN": {"on_each_member's_sign": {"agree": 2, "disagree": 0}, "on_each_pair's_order": {"agree": 1, "disagree": 0}, "mean_difference": 0.055, "mean_absolute_difference_as_percent_of_the_mean_size": 0.1, "mean_absolute_difference_in_changes_between_members_as_percent_of_their_mean_size": 1.1}, "PBEsol against r²SCAN": {"on_each_member's_sign": {"agree": 2, "disagree": 0}, "on_each_pair's_order": {"agree": 1, "disagree": 0}, "mean_difference": -0.165, "mean_absolute_difference_as_percent_of_the_mean_size": 0.2, "mean_absolute_difference_in_changes_between_members_as_percent_of_their_mean_size": 3.3}}}, {"quantity": "O 1s binding energy from the clean face's vacuum level, in eV", "methods_and_checks": ["Plane-wave PAW DFT in VASP 6.6.1, as the difference of total energies with and without a core hole, corrected on a surface for the hole's periodic images. Each functional takes the same structure, which r²SCAN+rVV10 in our DFT code relaxed, mostly from a learned potential's proposal. Each element's binding energies are tied to one measured line, so the functionals' agreement on their size shows little, and it's their changes between members that test them. The runs have a frozen core, and on our test molecules r²SCAN's 2p shifts of Al, Si, P and S were on average 6 to 7% larger than all-electron PySCF's, by up to 0.6 eV, and some metals' were off by as large a share or more. A small shift whose initial- and final-state parts nearly cancel can be off by a larger one. A member with unlike atoms of an element gives the sort that its note names. Unless the quantity names an element, that atom can be of another element from one member to the next, as the one that binds comes first. Outside metals each face has its own zero, its vacuum level, so a change of binding energy between faces includes that of their potentials, and spectra wouldn't show it as it stands. Members can differ in their site and coverage, and their own records have the known errors."], "members": [{"member": "Cl", "note": "1s of O in ClH2OSi, bonded to H and Si; its sort is unchecked against measurements", "r²SCAN": 538.46, "HSE06": 538.45, "PBEsol": 538.44}, {"member": "NMe₂", "note": "1s of O in C2H8NOSi, bonded to H and Si; its own record has a doubt; its sort is unchecked against measurements", "r²SCAN": 538.36, "HSE06": 538.34, "PBEsol": 538.34}], "agreement": {"margin": 0.1, "all methods": {"on_each_member's_sign": {"agree": 2, "disagree": 0}, "on_each_pair's_order": {"agree": 0, "disagree": 0, "too_close_to_tell": 1}}, "HSE06 against r²SCAN": {"on_each_member's_sign": {"agree": 2, "disagree": 0}, "on_each_pair's_order": {"agree": 0, "disagree": 0, "too_close_to_tell": 1}, "mean_difference": -0.015, "mean_absolute_difference_as_percent_of_the_mean_size": 0.0, "mean_absolute_difference_in_changes_between_members_as_percent_of_their_mean_size": 10.0}, "PBEsol against r²SCAN": {"on_each_member's_sign": {"agree": 2, "disagree": 0}, "on_each_pair's_order": {"agree": 0, "disagree": 0, "too_close_to_tell": 1}, "mean_difference": -0.02, "mean_absolute_difference_as_percent_of_the_mean_size": 0.0, "mean_absolute_difference_in_changes_between_members_as_percent_of_their_mean_size": 0.0}}}, {"quantity": "shift from the substrate's own line, of a surface atom that the species has changed, in eV", "methods_and_checks": ["Plane-wave PAW DFT in VASP 6.6.1, as the difference of total energies with and without a core hole, corrected on a surface for the hole's periodic images. Each functional takes the same structure, which r²SCAN+rVV10 in our DFT code relaxed, mostly from a learned potential's proposal. Each element's binding energies are tied to one measured line, so the functionals' agreement on their size shows little, and it's their changes between members that test them. The runs have a frozen core, and on our test molecules r²SCAN's 2p shifts of Al, Si, P and S were on average 6 to 7% larger than all-electron PySCF's, by up to 0.6 eV, and some metals' were off by as large a share or more. A small shift whose initial- and final-state parts nearly cancel can be off by a larger one. A member with unlike atoms of an element gives the sort that its note names. Unless the quantity names an element, that atom can be of another element from one member to the next, as the one that binds comes first. Outside metals each face has its own zero, its vacuum level, so a change of binding energy between faces includes that of their potentials, and spectra wouldn't show it as it stands. Members can differ in their site and coverage, and their own records have the known errors."], "members": [{"member": "Cl", "note": "1s of surface O bonded to Si, and to Si of the species; its sort is unchecked against measurements", "r²SCAN": 0.14, "HSE06": 0.12, "PBEsol": 0.16}, {"member": "NMe₂", "note": "1s of surface O bonded to Si, and to Si of the species; its own record has a doubt; its sort is unchecked against measurements", "r²SCAN": -0.15, "HSE06": -0.17, "PBEsol": -0.12}], "agreement": {"margin": 0.1, "all methods": {"on_each_member's_sign": {"agree": 2, "disagree": 0}, "on_each_pair's_order": {"agree": 1, "disagree": 0}}, "HSE06 against r²SCAN": {"on_each_member's_sign": {"agree": 2, "disagree": 0}, "on_each_pair's_order": {"agree": 1, "disagree": 0}, "mean_difference": -0.02, "mean_absolute_difference_as_percent_of_the_mean_size": 13.8, "mean_absolute_difference_in_changes_between_members_as_percent_of_their_mean_size": 0.0}, "PBEsol against r²SCAN": {"on_each_member's_sign": {"agree": 2, "disagree": 0}, "on_each_pair's_order": {"agree": 1, "disagree": 0}, "mean_difference": 0.025, "mean_absolute_difference_as_percent_of_the_mean_size": 17.2, "mean_absolute_difference_in_changes_between_members_as_percent_of_their_mean_size": 3.4}}}]}